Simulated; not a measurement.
{"formula": "LiSr2CeTe4", "space_group": "P2/m", "property": "Bader charges", "method": {"name": "r²SCAN+rVV10, with Bader's analysis of the density", "program": "our DFT code", "known_error": "In our tests on over 100 crystals, our DFT code's and VASP's mean charges of an element differed by 0.01 e in the median, and by about 0.3 e at most, in perchlorates, where our DFT code's match a calculation with all the electrons."}, "notes": ["A Bader charge is not an oxidation state: in a salt it's usually smaller, and in an alloy it also counts how the atoms share the space.", "Our own script averages the atoms' charges, and gives any maximum of the density on a bond between two like atoms of a non-metal or metalloid to those atoms.", "The values leave out spin–orbit coupling.", "The remaining notes are on the crystal's structure and ground state.", "r²SCAN leaves the 4f electron of trivalent Ce at the Fermi level, which can make an insulator a metal. A partly filled 4f shell has several states in r²SCAN, and a calculation can end in one that is up to 0.1 eV per atom above the lowest.", "r²SCAN+rVV10 can choose the wrong magnetic order, or give one to a crystal that really has none."], "caution": "The crystal's structure or ground state is in some doubt; see the notes after the results.", "values": {"mean_charges_e": {"Li": 0.91, "Sr": 1.47, "Ce": 1.72, "Te": -1.39}, "mean_basin_volumes_Å3": {"Li": 4.7, "Sr": 20.3, "Ce": 22.8, "Te": 51.3}}, "structure": {"cell": {"a": 7.889, "b": 4.619, "c": 7.934, "beta": 109.05}, "sites": [["Li", "1a", 0, 0, 0], ["Sr", "1f", 0, 0.5, 0.5], ["Sr", "1g", 0.5, 0, 0.5], ["Ce", "1e", 0.5, 0.5, 0], ["Te", "2m", 0.25, 0, 0.7648], ["Te", "2n", 0.2448, 0.5, 0.2349]], "relaxed_in": "r²SCAN+rVV10", "starting_structure": "a calculated one from the Alexandria database"}, "ground_state": {"method": "r²SCAN+rVV10", "program": "our DFT code", "energy_above_hull_meV_per_atom": 39, "magnetic_order": "antiferromagnetic", "kind_of_order_is_decided_in_this_method": false}, "notes_on_the_results": {"notes": ["The remaining notes are on the crystal's structure and ground state.", "The magnetic order is undecided, since the lowest states are too close to rank with confidence.", "Beside the open 4f shell of trivalent Ce, the gap in r²SCAN+rVV10 usually opens at the 4f levels, and one of this size was typically a third of HSE06's in our tests."]}, "run_times": {"this_property": ["Our DFT code, r²SCAN+rVV10 single point with Bader charges (16 atoms, 72 k-points, spin-polarised): 66 s on 16 vCPUs (Intel Xeon)."]}}